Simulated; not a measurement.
{"material": "amorphous SiO₂/largely crystalline HfO₂ with an oxide layer of 50% In and 50% Th", "family": "dipole layers between amorphous silica and largely crystalline hafnia", "design": {"dopant": "Th", "codopant": "In", "share": 50}, "added_cations_1e14_per_cm2": {"In": 3.63, "Th": 3.63}, "method": "Learned potentials made this structure. NEP89 quenched the two films, and PET-MAD relaxed them, and then, with every mass set to 25 u, melted the middle of the stack at 5000 K, held it at 3200 K for 4.5 ps, cooled it to 1400 K in 9 ps and then to 100 K, and relaxed it. r²SCAN at 500 eV (PAW, Γ point, dipole correction) then relaxed it for up to 12 steps, towards 0.12 eV/Å. Atoms tagged 0 stayed where the potentials put them, and those tagged 2 moved as one body. The undoped stacks' and crystalline oxides' values were calculated beforehand in the DFT code, with the same PAW files. A threshold shift is the vacuum step of a blank, which is the same stack with a layer of HfO₂, less this stack's.", "check_against_measurements": "This method missed its check: for six elements, differences between mean shifts were 0.32 V off, where 0.25 was allowed and predicting no change gives 0.44. That supports a large change's direction, and not its size. The other quantities are unchecked. No measured shift was compared for In. No measured shift was compared for Th.", "limits": "There is no silicon channel, gate metal or fixed charge, and the layer was put at the interface by hand. The potentials have no explicit long-range electrostatics. PET-MAD's energies favour large dipoles more than r²SCAN's do, so it probably exaggerates differences between layers. The slab's free faces can set its gap. The melt's height is fixed by an assumed volume for each oxide, which the added thickness mostly repeats.", "note": "This is one small glass. Its step scatters from glass to glass by 0.6 to 1.2 V, depending on the layer, so only the mean of many is a prediction. A state's shares are as the DFT code divides it among the atoms, and another division would give other shares.", "zero_of_the_shifts": "The blank only adds HfO₂ to HfO₂, which should shift nothing, yet its vacuum step lies 0.26 ± 0.05 V from that of the stack with no layer, for an unknown cause. So the zero of these shifts is unsure by about that much, and those from the blank were mostly more negative than the measured ones. This layer's mean shift is negative from the blank and positive from the stack with no layer, so the calculation doesn't show which way it moves a threshold.", "threshold_shift_of_all_cells_V": {"mean": -0.2, "standard_error": 0.065, "cells": 126, "mean_from_the_stack_with_no_layer": 0.063}, "r2SCAN": {"vacuum_step_hafnia_less_silica_eV": -1.9, "slab_gap_eV": 2.886, "highest_filled_state_shares": {"O": 0.95, "Si": 0.04, "Hf": 0.0, "Th": 0.0, "In": 0.01}, "lowest_empty_state_shares": {"O": 0.54, "Si": 0.03, "Hf": 0.05, "Th": 0.03, "In": 0.35}, "threshold_shift_V": 0.038, "largest_force_left_eV_per_angstrom": 0.096, "dopants": {"In": {"effective_coordination_number": 3.85, "oxygen_bond_angstrom": 2.07, "share_of_its_oxygens_on_Si": 0.64, "share_of_its_oxygens_on_Hf": 0.36}, "Th": {"effective_coordination_number": 5.33, "oxygen_bond_angstrom": 2.304, "share_of_its_oxygens_on_Si": 0.4, "share_of_its_oxygens_on_Hf": 0.55}}, "Si_O_Si_bridges": 40, "oxygens_on_one_Si": 16, "O_O_bonds": 0}, "structure_from_the_learned_potentials": {"cell_angstrom": [10.5, 10.5, 29.0], "elements": "O O O O Si O Si O O O O O Si O O Si Si Si O Si Si O O O Si O Si O O Si O O O Si O O O O O Si Si O O Si O O O O O Si Si O O O O O O Si Si O Si O O O Si Si O O Si O O Si O Hf Hf O O O O O O O O O O O O Hf O O Hf Hf O O O Hf Hf O O Hf O Hf Hf O Hf Hf Hf Hf O O Hf O Hf O O O O O O O O O O Hf O O O O Hf Hf Hf Hf O O O O Hf O Hf O O Hf O O O Th O O In In O O O O O In O O Th O O Th In O Th O", "tags": "0100111100100001010001101111000100100000111011001000101111110001101011012121122222111221122212221112111211211122221211112111212221121222222121111111111111111111111111", "positions_angstrom": [[7.958, 3.794, 7.622], [6.276, 8.791, 10.052], [5.118, 6.359, 5.322], [9.864, 5.05, 6.071], [2.931, 9.587, 9.618], [0.873, 2.796, 9.826], [3.204, 4.169, 10.97], [6.0, 0.324, 11.904], [9.252, 0.925, 7.773], [0.346, 1.408, 5.64], [4.657, 4.837, 11.242], [6.62, 9.999, 7.636], [1.799, 3.466, 8.584], [5.679, 4.941, 7.41], [5.818, 0.955, 5.463], [1.058, 6.936, 14.71], [1.825, 1.175, 6.318], [6.975, 9.971, 10.917], [1.164, 7.209, 6.529], [4.845, 2.131, 6.013], [5.746, 4.946, 5.778], [6.464, 3.753, 9.681], [6.353, 2.923, 12.069], [1.703, 10.051, 6.323], [0.903, 1.327, 10.53], [4.059, 9.643, 15.057], [8.534, 6.007, 11.96], [7.066, 5.344, 11.853], [5.318, 7.782, 7.651], [0.31, 5.913, 7.103], [3.46, 8.271, 5.977], [5.104, 1.621, 13.974], [8.858, 8.914, 8.802], [5.643, 9.071, 8.585], [3.164, 8.652, 10.904], [2.117, 8.838, 8.402], [7.311, 4.863, 5.313], [4.976, 3.59, 5.261], [1.847, 2.175, 7.606], [2.095, 8.552, 6.803], [9.602, 7.552, 9.421], [9.45, 9.476, 14.071], [7.673, 0.517, 9.902], [9.296, 1.217, 6.144], [9.641, 4.938, 12.42], [3.175, 3.817, 9.35], [4.357, 10.012, 8.903], [9.771, 6.56, 8.128], [8.715, 6.724, 10.525], [6.4, 3.652, 8.094], [5.002, 7.804, 6.051], [8.697, 2.614, 5.568], [0.422, 7.967, 10.172], [8.28, 0.032, 5.594], [10.197, 0.376, 10.082], [6.617, 0.703, 16.285], [3.147, 2.805, 11.875], [8.993, 0.021, 9.071], [6.297, 1.579, 12.907], [2.316, 7.701, 15.539], [6.719, 10.214, 5.998], [3.318, 1.574, 5.74], [5.481, 2.404, 7.524], [0.747, 1.395, 12.217], [8.251, 8.713, 13.327], [8.514, 4.124, 6.125], [2.273, 0.497, 10.192], [6.064, 8.851, 5.374], [6.133, 4.234, 11.176], [8.344, 7.085, 13.225], [1.253, 4.799, 7.835], [2.641, 9.291, 15.735], [6.387, 2.371, 21.915], [8.974, 9.409, 19.598], [7.852, 2.369, 23.308], [7.44, 5.834, 18.078], [10.26, 4.086, 20.158], [1.134, 5.871, 21.918], [1.135, 9.376, 21.915], [1.137, 2.374, 21.924], [9.11, 9.384, 21.717], [3.898, 7.625, 23.674], [10.264, 0.673, 20.012], [2.49, 4.146, 19.97], [1.013, 7.482, 13.242], [6.704, 4.117, 23.737], [3.861, 9.386, 21.718], [5.922, 9.418, 15.7], [5.003, 0.541, 20.049], [3.897, 4.123, 23.684], [5.274, 7.62, 22.208], [7.857, 5.868, 23.306], [8.233, 4.438, 15.135], [1.46, 7.624, 23.727], [9.113, 2.372, 21.725], [5.268, 0.622, 22.207], [7.606, 2.524, 15.759], [5.102, 2.333, 18.244], [7.505, 9.344, 18.124], [0.018, 0.624, 22.21], [7.703, 2.412, 17.835], [6.393, 7.594, 18.417], [6.362, 0.637, 18.409], [6.71, 7.619, 23.733], [3.619, 5.879, 19.567], [6.29, 4.11, 18.414], [7.857, 9.373, 23.304], [3.638, 2.381, 19.601], [10.214, 9.541, 17.951], [2.56, 7.669, 19.474], [2.607, 5.871, 23.304], [6.384, 9.371, 21.918], [2.605, 2.373, 23.312], [9.144, 4.123, 23.681], [2.304, 5.58, 17.788], [1.453, 0.621, 23.736], [4.903, 5.707, 18.012], [2.54, 0.612, 19.38], [2.436, 2.768, 17.8], [4.771, 5.615, 14.695], [9.144, 0.621, 23.682], [10.246, 7.644, 19.961], [5.011, 4.147, 20.061], [8.839, 5.84, 19.645], [6.701, 0.622, 23.733], [10.292, 2.596, 18.051], [3.895, 0.624, 23.68], [1.456, 4.125, 23.739], [0.022, 7.624, 22.205], [8.976, 2.355, 19.628], [3.677, 9.386, 19.467], [0.021, 4.121, 22.213], [6.357, 7.561, 16.313], [9.111, 5.874, 21.721], [9.149, 7.625, 23.674], [3.864, 5.869, 21.721], [2.606, 9.376, 23.302], [3.862, 2.376, 21.726], [5.269, 4.118, 22.212], [1.644, 10.472, 15.231], [6.385, 5.867, 21.922], [1.037, 4.141, 18.572], [5.024, 7.617, 19.983], [7.749, 4.045, 19.85], [7.78, 7.602, 19.885], [0.838, 7.533, 17.797], [10.355, 7.171, 15.749], [1.4, 5.298, 14.84], [9.748, 0.885, 13.585], [1.814, 7.19, 11.391], [7.678, 1.542, 13.796], [8.151, 9.333, 11.825], [2.064, 5.207, 11.345], [7.754, 0.702, 19.833], [2.519, 9.404, 17.385], [10.141, 4.298, 14.285], [9.784, 2.33, 15.11], [10.166, 5.61, 18.136], [1.063, 0.823, 17.593], [5.062, 9.428, 17.928], [2.628, 2.733, 14.877], [2.992, 1.283, 13.383], [6.714, 5.792, 15.28], [6.845, 9.052, 14.062], [3.559, 4.45, 15.918], [6.064, 3.808, 16.283]]}, "structure_after_r2SCAN": {"cell_angstrom": [10.5, 10.5, 29.0], "elements": "O O O O Si O Si O O O O O Si O O Si Si Si O Si Si O O O Si O Si O O Si O O O Si O O O O O Si Si O O Si O O O O O Si Si O O O O O O Si Si O Si O O O Si Si O O Si O O Si O Hf Hf O O O O O O O O O O O O Hf O O Hf Hf O O O Hf Hf O O Hf O Hf Hf O Hf Hf Hf Hf O O Hf O Hf O O O O O O O O O O Hf O O O O Hf Hf Hf Hf O O O O Hf O Hf O O Hf O O O Th O O In In O O O O O In O O Th O O Th In O Th O", "tags": "0100111100100001010001101111000100100000111011001000101111110001101011012121122222111221122212221112111211211122221211112111212221121222222121111111111111111111111111", "positions_angstrom": [[7.958, 3.794, 7.622], [6.291, 8.759, 10.032], [5.118, 6.359, 5.322], [9.864, 5.05, 6.071], [2.94, 9.582, 9.608], [0.881, 2.795, 9.817], [3.254, 4.156, 10.916], [5.971, 0.273, 11.827], [9.252, 0.925, 7.773], [0.346, 1.408, 5.64], [4.682, 4.88, 11.182], [6.62, 9.999, 7.636], [1.799, 3.466, 8.584], [5.679, 4.941, 7.41], [5.818, 0.955, 5.463], [1.094, 6.869, 14.502], [1.825, 1.175, 6.318], [6.995, 9.946, 10.876], [1.164, 7.209, 6.529], [4.845, 2.131, 6.013], [5.746, 4.946, 5.778], [6.496, 3.758, 9.674], [6.249, 2.883, 12.021], [1.703, 10.051, 6.323], [0.911, 1.32, 10.5], [4.05, 9.594, 14.832], [8.551, 5.987, 11.897], [7.113, 5.248, 11.905], [5.318, 7.782, 7.651], [0.31, 5.913, 7.103], [3.46, 8.271, 5.977], [5.146, 1.551, 13.937], [8.858, 8.914, 8.802], [5.643, 9.071, 8.585], [3.176, 8.628, 10.873], [2.117, 8.838, 8.402], [7.311, 4.863, 5.313], [4.976, 3.59, 5.261], [1.847, 2.175, 7.606], [2.095, 8.552, 6.803], [9.575, 7.546, 9.409], [9.413, 9.402, 14.068], [7.679, 0.519, 9.884], [9.296, 1.217, 6.144], [9.748, 5.008, 12.299], [3.199, 3.817, 9.3], [4.357, 10.012, 8.903], [9.771, 6.56, 8.128], [8.627, 6.735, 10.475], [6.4, 3.652, 8.094], [5.002, 7.804, 6.051], [8.697, 2.614, 5.568], [0.392, 7.934, 10.172], [8.28, 0.032, 5.594], [10.21, 0.363, 10.066], [6.698, 0.632, 16.07], [3.226, 2.768, 11.767], [8.996, 0.017, 9.061], [6.296, 1.524, 12.822], [2.344, 7.632, 15.352], [6.719, 10.214, 5.998], [3.318, 1.574, 5.74], [5.481, 2.404, 7.524], [0.77, 1.397, 12.174], [8.238, 8.685, 13.25], [8.514, 4.124, 6.125], [2.284, 0.488, 10.188], [6.064, 8.851, 5.374], [6.135, 4.218, 11.16], [8.297, 7.048, 13.181], [1.253, 4.799, 7.835], [2.645, 9.23, 15.513], [6.461, 2.297, 21.647], [9.025, 9.334, 19.329], [7.926, 2.295, 23.04], [7.519, 5.764, 17.832], [10.326, 4.009, 19.905], [1.208, 5.798, 21.65], [1.208, 9.302, 21.647], [1.211, 2.301, 21.657], [9.184, 9.311, 21.449], [3.972, 7.551, 23.406], [10.338, 0.615, 19.733], [2.552, 4.081, 19.74], [1.035, 7.552, 13.093], [6.778, 4.043, 23.469], [3.935, 9.312, 21.451], [5.907, 9.378, 15.525], [5.08, 0.464, 19.792], [3.97, 4.049, 23.417], [5.348, 7.546, 21.94], [7.93, 5.794, 23.039], [8.282, 4.385, 14.894], [1.533, 7.55, 23.459], [9.186, 2.298, 21.458], [5.342, 0.548, 21.939], [7.636, 2.483, 15.538], [5.157, 2.266, 17.985], [7.547, 9.276, 17.881], [0.092, 0.55, 21.942], [7.743, 2.363, 17.609], [6.456, 7.504, 18.15], [6.429, 0.581, 18.168], [6.783, 7.545, 23.465], [3.69, 5.81, 19.307], [6.352, 4.056, 18.148], [7.93, 9.299, 23.036], [3.7, 2.305, 19.341], [10.28, 9.442, 17.704], [2.629, 7.593, 19.214], [2.68, 5.798, 23.036], [6.458, 9.297, 21.65], [2.679, 2.299, 23.044], [9.218, 4.049, 23.413], [2.38, 5.492, 17.534], [1.526, 0.548, 23.468], [4.982, 5.666, 17.764], [2.611, 0.528, 19.158], [2.481, 2.66, 17.599], [4.832, 5.555, 14.406], [9.217, 0.547, 23.414], [10.315, 7.564, 19.704], [5.075, 4.08, 19.793], [8.899, 5.768, 19.387], [6.775, 0.548, 23.465], [10.335, 2.545, 17.801], [3.968, 0.55, 23.413], [1.53, 4.052, 23.471], [0.095, 7.55, 21.937], [9.023, 2.301, 19.372], [3.743, 9.312, 19.222], [0.094, 4.047, 21.945], [6.423, 7.505, 16.053], [9.185, 5.8, 21.453], [9.222, 7.552, 23.406], [3.938, 5.795, 21.453], [2.679, 9.302, 23.034], [3.935, 2.302, 21.458], [5.342, 4.044, 21.944], [1.615, 10.385, 15.011], [6.459, 5.793, 21.654], [1.107, 4.065, 18.332], [5.095, 7.549, 19.728], [7.804, 3.981, 19.605], [7.842, 7.531, 19.624], [0.909, 7.439, 17.563], [10.389, 7.023, 15.548], [1.5, 5.249, 14.573], [9.807, 0.774, 13.515], [1.85, 7.13, 11.282], [7.733, 1.491, 13.603], [8.209, 9.326, 11.754], [2.089, 5.154, 11.323], [7.826, 0.633, 19.582], [2.551, 9.35, 17.155], [10.215, 4.222, 14.12], [9.806, 2.276, 14.973], [10.244, 5.53, 17.902], [1.095, 0.757, 17.394], [5.106, 9.365, 17.659], [2.624, 2.651, 14.698], [3.04, 1.19, 13.22], [6.795, 5.791, 14.896], [6.792, 9.039, 13.863], [3.623, 4.389, 15.624], [6.117, 3.771, 16.026]]}, "run_times": ["melt and quench of 2 cells with the learned potential PET-MAD, 64 runs (166 atoms): 2,127 to 7,478 s each on 4 vCPUs (AMD EPYC, Intel Xeon).", "r²SCAN relaxation, 128 runs (166 atoms): 109 to 1,569 s each on 16 vCPUs (AMD EPYC, Intel Xeon).", "HSE06 single point, 4 runs (166 atoms): 486 to 1,029 s each on 16 vCPUs (AMD EPYC, Intel Xeon)."]}